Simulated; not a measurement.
{"formula": "Ti2Pd2GaSb", "space_group": "I-42d", "property": "piezoelectric response", "method": {"name": "r²SCAN, from the Berry phases and stresses of strained cells, the Born charges and the vibrations at Γ, at 0 K", "program": "dft", "known_error": "In our tests of r²SCAN on three crystals like wurtzite, d₃₃ was 2 to 20% from the measured one, and a soft crystal's coefficients, or those whose electrons' and atoms' parts largely cancel, can be much further off."}, "notes": ["The coefficients are the independent ones of one domain, in Voigt's notation, with x along a and y in the plane of a and b. e is for a held strain, and d for a free crystal. Both change sign in the inverted crystal.", "The values leave out spin–orbit coupling.", "The remaining notes are on the crystal's structure and ground state.", "In an intermetallic compound, boride, carbide or silicide of a transition metal, the gap in r²SCAN can be too wide as well as too narrow."], "structure": {"cell": {"a": 6.068, "c": 12.092}, "sites": [["Ti", "8c", 0, 0, 0.2438], ["Pd", "8d", 0.242, 0.25, 0.125], ["Ga", "4a", 0, 0, 0], ["Sb", "4b", 0, 0, 0.5]], "relaxed_in": "r²SCAN", "starting_structure": "a calculated one from the Open Quantum Materials Database"}, "values": {"largest_longitudinal_e_C_per_m2": 0.06, "largest_longitudinal_d_pC_per_N": 0.5, "largest_shear_d_pC_per_N": 1.6, "size_of_hydrostatic_d_pC_per_N": 0.0, "largest_longitudinal_g_mV_m_per_N": 1.9, "largest_thickness_coupling_k2_percent": 0.0, "largest_shear_thickness_coupling_k2_percent": 0.0, "largest_clamped_film_e31f_C_per_m2": 0.11, "largest_harvesting_figure_GPa": 0.05, "e_C_per_m2": {"e14": 0.03, "e36": 0.11}, "d_pC_per_N": {"d14": 0.4, "d36": 1.6}, "elastic_constants_GPa": {"C11": 182, "C12": 111, "C13": 110, "C33": 180, "C44": 66.5, "C66": 66.4}}, "ground_state": {"method": "r²SCAN", "program": "dft", "energy_above_hull_meV_per_atom": 8, "magnetic_order": "none"}, "notes_on_the_results": {"notes": ["The longitudinal e is largest in size along (x, y, z) = (0.58, 0.58, 0.58), at +0.06 C/m². Of that, +0.10 comes from the electrons with the atoms held, and −0.04 from the atoms' shifts.", "A plate's most nearly longitudinal thickness vibration has a coupling k² of under 0.1%, however the plate is cut. A shear thickness vibration's k² is under 0.1% in any cut.", "In a film that its substrate holds in the plane, the transverse coefficient e₃₁,f, which is the charge on its faces for a stretch in the plane, is up to 0.11 C/m² in size, with the film's normal along c. With that normal, e₃₁,f is −0.11 C/m² for a stretch along (x, y, z) = (0.71, −0.71, 0.00), against +0.11 for one across that. Of the −0.11, −0.10 comes from the electrons with the atoms held, and −0.01 from the atoms' shifts. The harvesting figure e₃₁,f²/ε is under 0.1 GPa.", "In size, the largest longitudinal d is 0.5 pC/N, along (x, y, z) = (0.58, 0.58, 0.58). The largest voltage coefficient g of a plate with electrodes on its faces, which is d over the free crystal's permittivity, both along its normal, is 1.9 mV m/N, along (x, y, z) = (0.58, 0.58, 0.58). The largest shear coefficient of any cut is 1.6 pC/N in size, with the field along c, and the shear in the plane normal to the field. The crystal isn't polar, so an equal pressure on all sides gives no polarisation."]}, "run_times": {"this_property": ["r²SCAN DFPT Γ-point phonons, permittivity and Born charges with their ground state (12 atoms, 200 k-points, further k-points of its own for the field's response): 2.3 min on 16 vCPUs (Intel Xeon).", "r²SCAN single point with Berry-phase polarisation (12 atoms, 8×8×8 k-mesh): 52 s on 4 vCPUs (Intel Xeon).", "r²SCAN single point with Berry-phase polarisation, 4 runs (12 atoms, 8×8×8 k-mesh): 21 to 52 s each on 16 vCPUs, summing to 2.6 min.", "Together these used 82 vCPU-minutes."]}}